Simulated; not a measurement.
{"formula": "Ru2Zn3Sn2", "space_group": "Pnma", "property": "surface energy and work function", "of": {"face": "(1 0 1)", "termination": "Zn, with Ru at 0.54 Å beneath it as cut"}, "method": {"name": "r²SCAN on a slab", "program": "dft", "known_error": "In our r²SCAN tests, work functions were 0.2 eV too low on average and up to 0.7 (37 faces of 16 crystals), and five elements' mean surface energies within 21% of measurement; compounds' are untested."}, "notes": ["The surface stress is rough: in our test on one face of a metal, it went from 0.8 to 1.9 N/m with the mesh and the thickness.", "The cut breaks 21.1 Zn–Sn (2.91 to 3.27 Å), 15.1 Ru–Sn (2.59 to 2.87 Å), 6.0 Ru–Zn (2.65 Å), 6.0 Sn–Sn (3.23 Å) and 3.0 Zn–Zn (2.66 Å) bonds per nm², for the two new faces together.", "The slab is bare and stoichiometric. A learned potential (PET-OMat) chose its cut and starting positions, from which r²SCAN relaxed it. A reconstruction may have been missed, and no other thickness was tried.", "The values leave out spin–orbit coupling."], "values": {"surface_energy_J_per_m2": 1.52, "work_function_eV": 4.56, "tensile_surface_stress_averaged_over_directions_N_per_m": 2.1, "outer_atoms_move_out_from_slab_middle_A": {"Zn": -0.51}}, "structure": {"cell": {"a": 8.217, "b": 4.14, "c": 13.746}, "sites": [["Ru", "4c", 0.0416, 0.25, 0.1446], ["Ru", "4c", 0.1497, 0.25, 0.3693], ["Zn", "4c", 0.1576, 0.25, 0.8681], ["Zn", "4c", 0.4118, 0.25, 0.7576], ["Zn", "4c", 0.4634, 0.25, 0.9604], ["Sn", "4c", 0.3451, 0.25, 0.1963], ["Sn", "4c", 0.3539, 0.25, 0.5226]], "relaxed_in": "r²SCAN", "starting_structure": "a measured one from the Crystallography Open Database", "slab": {"atoms": 56, "thickness_A": 14.1, "surface_cell": {"a": 4.14, "b": 16.01, "gamma": 90.0}}}, "ground_state": {"method": "r²SCAN", "program": "dft", "energy_above_hull_meV_per_atom": 0, "magnetic_order": "none"}, "notes_on_the_results": {"notes": ["Another cut of this face gives 1.5 J/m², as the mean of its two sides.", "Another cut of this face gives 1.51 J/m², as the mean of its two sides."]}, "run_times": {"this_property": ["The learned potential PET-OMat, first guess at the structure, which DFT may not use (28 atoms): 7 s on 4 vCPUs (Intel Xeon).", "The learned potential PET-OMat, screening and relaxations of candidate slabs, 4 runs: from 67 s (at most 112 atoms, 1 face) to 8.1 min (at most 112 atoms, 13 faces) on 16 vCPUs, summing to 14 min.", "r²SCAN relaxation in a fixed cell, 6 runs (cell with vacuum): from 23 s (28 atoms, 45 k-points, 7 steps) to 7.9 min (56 atoms, 27 k-points, 7 steps) on 16 vCPUs, summing to 17 min.", "r²SCAN single point, 9 runs: from 38 s (28 atoms, 98 k-points, cell with vacuum) to 5.1 min (56 atoms, 56 k-points, cell with vacuum) on 16 vCPUs, summing to 21 min.", "Together these used 14 vCPU-hours.", "These runs were for 6 cuts of its faces together."]}}